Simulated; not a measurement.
{"step": "CH3N(CH2)CH3* → CH3N(CH2)CH2* + H*", "face": "RhAl(110)", "about": "Part of a network of reactions for the thermal atomic layer deposition of RhAl on itself. The slab was cut from the crystal at rev-vdW-DF2's lattice (a = 2.990 Å), and is 6.4 Å thick, with its lowest 50% of atoms held and Al and Rh outermost. In rev-vdW-DF2 it had the lowest surface energy of 8 endings of 5 low-index faces that aren't polar, each in its smallest cell, at chemical potentials midway between those of the film's equilibria with its two neighbouring solids. In rev-vdW-DF2's tests of this slab with Cl, CO and an adatom, a finer k-mesh than the energies' moved an energy of adsorption by up to 0.04 eV (2.3%), a wider cell (where the site was the same) by 0.009 eV (0.5%), and more held layers by 0.06 eV (3.7%), where the percentages are of those energies' mean size.", "method": "Plane-wave PAW DFT in our DFT code. rev-vdW-DF2 made the structures and vibrations, from starts that learned potentials proposed, and r²SCAN+rVV10, optB88-vdW and RPBE are single points on those structures. optB88-vdW is close kin to rev-vdW-DF2, so their agreement shows little, and RPBE has no dispersion, so it binds large fragments too weakly. A star marks what is adsorbed. Each fragment is alone in its cell on a clean face, where a film that grows is crowded and rough. Energies are electronic, with no zero-point energy unless they say so. The slab is Al32Rh32, with its lowest 32 atoms held, in a cell of 1.01 nm² by 25 Å, with a dipole correction. Its k-mesh is 2×2 shifted for structures and 3×3 for energies, which are extrapolated from a Gaussian smearing of 0.2 eV. Each energy had a search for lower electronic states. rev-vdW-DF2's also tested for a magnet, and the other methods have spin only where it found one. Wavenumbers are with the slab held still, so by the reduced mass the stretch of a bond to one of its atoms is too low, by up to about half where that atom is much the lighter. Reactants and products are each at their lowest found, and apart, from runs that aren't among those timed here. Atoms count as bonded within 1.22 times the sum of their covalent radii plus 0.1 Å, and hollows of different stacking aren't told apart.", "search": "The learned potential PET-MAD began 18 scans and 40 guesses with the bonds half made, and refined the lowest, which it also tried at 24 other places. Another learned potential climbed from 32 copies of the lowest tops. DFT tried 3 of the lowest paths, and a lower one may exist. Moves between sites and conformers are taken to be faster than the step. One calculator jumped between all these structures, which is the likely cause of any warning on its trajectory's energy.", "known_errors": ["Against 15 barriers of small molecules on Ru, Rh, Ir and NiAl, derived from measurements (three are those of functionals that match molecular beams, one of them RPBE), the mean absolute error was 0.41 eV (46% of the mean size) in rev-vdW-DF2, 0.50 (55%) in r²SCAN+rVV10, 0.35 (39%) in optB88-vdW and 0.16 (18%) in RPBE. On average rev-vdW-DF2 put the 7 from the gas 0.56 eV (77%) too low, the 5 splittings on the surface 0.29 eV (31%) too low and the 3 recombinations 0.28 eV (22%) too high. In rev-vdW-DF2, 29 differences between them of over 0.2 eV (0.87 on average) were 58% off, and 86% had the right sign. So rev-vdW-DF2 missed our pass mark (0.2 eV and 25%, with differences under 50% off and 85% right in sign). RPBE met it. Trends between faces are barely tested. No measured case had a halogen, a precursor or a large ligand, or was on Mo or a silicide.", "A random 162 steps were searched again on PET-MAD alone, about three times as hard and from another seed. In rev-vdW-DF2 its top was over 0.1 eV lower (about 14% of a typical barrier) in 24, and that much higher in 11. Only 10 of the lower ones were converged saddles that lead to the products, and those were at most 0.5 eV lower.", "As a test of the program alone, VASP made r²SCAN+rVV10 single points on the same structures for 1099 steps of smaller fragments without spin. Its barriers differed from our DFT code's by a mean 0.004 eV (0.6% of their mean size), and by at most 0.03."], "outcome": "The top is a saddle that was converged on DFT's forces, with a negative curvature along its mode. DFT relaxations from its two sides gave the structures before and after it. Those could stop at 0.05 eV/Å, so either may be a shelf and no true minimum.", "top_above_the_reactants_eV": {"rev-vdW-DF2": 0.74, "r²SCAN+rVV10": 0.7, "optB88-vdW": 0.87, "RPBE": 0.89, "range": "0.19 eV, 24% of their mean size (0.17 eV without RPBE)"}, "reaction_energy_eV": {"rev-vdW-DF2": -0.05, "r²SCAN+rVV10": -0.1, "optB88-vdW": 0.06, "RPBE": 0.12, "range": "0.22 eV, of values near zero (0.16 eV without RPBE)", "signs": "differ"}, "rates": {"about": "By transition-state theory, at kT/h over the highest in free energy of the top and the two sides, with no tunnelling, diffusion or count of equivalent paths. Where two fragments meet, a constant is per site, and is to be multiplied by both coverages. The adsorbate's atoms vibrate harmonically on a rigid slab, with imaginary modes and those under 50 cm⁻¹ raised to that, which understates the entropy of what is loosely bound.", "°C": [200, 300, 400], "forward": {"rev-vdW-DF2_zero_point_change_to_the_top_eV": -0.15, "rev-vdW-DF2_prefactor_over_the_top_at_300_°C_per_s": "2.9e+12", "log10_rate_constant_per_s": {"rev-vdW-DF2": [6.1, 7.3, 8.1], "r²SCAN+rVV10": [6.5, 7.6, 8.4], "optB88-vdW": [4.8, 6.2, 7.1], "RPBE": [4.5, 5.9, 7.0], "range": [2.0, 1.7, 1.4], "range_without_RPBE": [1.7, 1.4, 1.3]}}, "backward": {"rev-vdW-DF2_zero_point_change_to_the_top_eV": 0.01, "rev-vdW-DF2_prefactor_over_the_top_at_300_°C_per_s": "1.2e+13", "log10_rate_constant_per_s": {"rev-vdW-DF2": [4.5, 6.0, 7.1], "r²SCAN+rVV10": [4.4, 5.9, 7.0], "optB88-vdW": [4.3, 5.9, 7.0], "RPBE": [4.7, 6.2, 7.3], "range": [0.4, 0.3, 0.3], "range_without_RPBE": [0.2, 0.1, 0.1]}}}, "in_rev-vdW-DF2": {"apart": {"CH3N(CH2)CH3*": "C to 1 Rh; N to 1 Al", "CH3N(CH2)CH2*": "C to 1 Rh (×2); N to 1 Al", "H*": "H to 1 Al and 2 Rh"}, "along_the_path": {"before": {"eV_against_the_top_on_the_structures_mesh": -0.81, "parting_C9–H12_Å": 1.11, "bonded": "C to 1 Rh; N to 1 Al"}, "top": {"eV_against_the_top_on_the_structures_mesh": 0.0, "parting_C9–H12_Å": 1.58, "bonded": "C to 1 Rh (×2); N to 1 Al; H to 1 Rh"}, "after": {"eV_against_the_top_on_the_structures_mesh": -0.39, "parting_C9–H12_Å": 2.38, "bonded": "C to 1 Rh (×2); N to 1 Al; H to 1 Al and 1 Rh"}}, "at_the_top": {"bonds_to_the_slab_Å": {"C1–Rh(s)": [2.15], "N4–Al(s)": [2.04], "C9–Rh(s)": [2.26], "H12–Rh(s)": [1.6]}, "own_bonds_Å": {"C1–N4": 1.5, "N4–C5": 1.48, "N4–C9": 1.48}, "bader_charge_e": -0.52, "bader_charges_e": {"C1": 0.08, "N4": -1.13, "C5": 0.29, "C9": 0.15}, "work_function_eV": {"clean": 5.05, "with_it": 4.1}, "d_band_centre_of_the_bonded_atoms_when_clean_eV": -1.61, "largest_move_of_a_slab_atom_Å": 0.15, "wavenumbers_cm-1": "861i 126 138 146 212 244 256 335 359 440 536 587 668 778 816 941 1009 1088 1092 1128 1204 1210 1251 1386 1407 1432 1437 1439 1996 2882 2914 2922 2987 2997 3000 3022", "structure_Å": "C1 0.00 0.00 1.93; H2 -0.65 0.62 2.57; H3 -0.01 -1.02 2.34; N4 1.41 0.50 2.02; C5 2.15 -0.09 3.16; H6 2.15 -1.19 3.05; H7 1.67 0.19 4.12; H8 3.19 0.26 3.14; C9 1.45 1.98 2.09; H10 0.86 2.30 2.97; H11 2.48 2.32 2.27; H12 0.36 2.89 1.40; Rh(s) -0.71 0.19 -0.09; Al(s) 1.98 0.11 0.10; Rh(s) 1.03 2.63 -0.04"}}, "run_times": ["a search for a fragment's poses with the learned potential PET-MAD (76 atoms): 334 s on 16 vCPUs (Intel Xeon).", "a search for a step's saddles with the learned potential PET-MAD (76 atoms): 471 s on 16 vCPUs (AMD EPYC).", "rev-vdW-DF2 search for a saddle and its ends in our DFT code, with the learned potential PET-MAD choosing the steps (76 atoms): 482 s on 16 vCPUs (AMD EPYC).", "rev-vdW-DF2 relaxation of a slab in our DFT code (64 atoms): 21 s on 16 vCPUs (AMD EPYC).", "rev-vdW-DF2 single point on a slab in our DFT code, with a search for lower electronic states, 3 runs (64 to 76 atoms): 12 to 153 s each on 16 vCPUs (AMD EPYC).", "r²SCAN+rVV10 single point on a slab in our DFT code, with a search for lower electronic states, 2 runs (64 to 76 atoms): 72 to 305 s each on 16 vCPUs (AMD EPYC, Intel Xeon).", "optB88-vdW single point on a slab in our DFT code, with a search for lower electronic states, 2 runs (64 to 76 atoms): 21 to 31 s each on 16 vCPUs (AMD EPYC).", "RPBE single point on a slab in our DFT code, with a search for lower electronic states, 2 runs (64 to 76 atoms): 18 to 86 s each on 16 vCPUs (AMD EPYC, Intel Xeon).", "searches for saddles and their ends with a learned potential, and not DFT (76 atoms): 13 s on one shared H100.", "rev-vdW-DF2 force constants of an adsorbate by finite differences in our DFT code, 2 runs (76 atoms): 342 to 1,804 s each on 16 vCPUs (AMD EPYC, Intel Xeon)."]}